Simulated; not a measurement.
{"formula": "CuPd3F9", "space_group": "Cc", "property": "effective masses", "method": {"name": "r²SCAN without spin–orbit coupling or phonons, as the bare bands' conductivity masses, averaged over each edge's carriers at 300 K", "program": "The DFT code and BoltzTraP2 26.3.1"}, "notes": ["A carrier's mass is the harmonic mean over directions.", "The distance to the next band is the least at one k-point, among the states within 0.1 eV of the edge.", "The moments are held in their order, which a real crystal may have lost at 300 K. Another order, even of nearly the same energy, can halve or double a heavy mass.", "Values are capped at 50 mₑ. A heavier mass is only rough, and the interpolation's noise can make it far too light.", "The remaining notes are on the crystal's structure and ground state.", "r²SCAN can choose the wrong magnetic order, or give one to a crystal that really has none."], "caution": "Some of these results are doubtful; see the notes after them.", "structure": {"cell": {"a": 10.523, "b": 7.255, "c": 10.284, "beta": 103.45}, "sites": [["Cu", "4a", 0, 0.0145, 0], ["Pd", "4a", 0.0075, 0.3347, 0.2431], ["Pd", "4a", 0.1954, 0.2542, 0.8118], ["Pd", "4a", 0.3612, 0.2916, 0.1727], ["F", "4a", 0.0541, 0.158, 0.6575], ["F", "4a", 0.0686, 0.1409, 0.3867], ["F", "4a", 0.0892, 0.4583, 0.8609], ["F", "4a", 0.1742, 0.2515, 0.1656], ["F", "4a", 0.3179, 0.0719, 0.7787], ["F", "4a", 0.3291, 0.3253, 0.9704], ["F", "4a", 0.4128, 0.3177, 0.3704], ["F", "4a", 0.4184, 0.362, 0.6221], ["F", "4a", 0.4602, 0.0058, 0.1016]], "relaxed_in": "r²SCAN", "starting_structure": "a calculated one from the Alexandria database"}, "values": {"electron_mass_mₑ": 39, "electron_masses_by_direction_mₑ": {"along b": 30, "at 10° from the normal to the ab plane": 32, "at 10° from a": "over 50"}, "electron_density_of_states_mass_mₑ": 16, "effective_density_of_conduction_states_at_300_K_per_cm3": 1.6e+21, "distance_to_the_next_conduction_band_of_its_spin_eV": 0.0, "hole_mass_mₑ": 29, "hole_masses_by_direction_mₑ": {"along b": 17, "at 8° from a": 24, "at 8° from the normal to the ab plane": "over 50"}, "hole_density_of_states_mass_mₑ": 16, "effective_density_of_valence_states_at_300_K_per_cm3": 1.6e+21, "distance_to_the_next_valence_band_of_its_spin_eV": 0.0}, "ground_state": {"method": "r²SCAN", "program": "dft", "energy_above_hull_meV_per_atom": 136, "magnetic_order": "antiferromagnetic"}, "notes_on_the_results": {"notes": ["Electrons: 29.9 mₑ along b, 31.7 at 10° from the normal to the ab plane and 87 at 10° from a, with a harmonic mean of 39.2. Their density-of-states mass, with all bands and valleys, is 15.8 mₑ. At the edge's own wavevector, the next band of its spin lies 0.05 eV higher. Among the states within 0.1 eV of the edge, that vertical distance falls to zero.", "Holes: 17.1 mₑ along b, 24.5 at 8° from a and 170 at 8° from the normal to the ab plane, with a harmonic mean of 28.6. Their density-of-states mass, with all bands and valleys, is 16.3 mₑ. At the edge's own wavevector, the next band of its spin lies 0.01 eV lower. Among the states within 0.1 eV of the edge, that vertical distance falls to zero.", "The gap of these bands, 0.71 eV, is well under HSE06's, 2.50, but HSE06 can overstate the gaps of such compounds, so either may be the nearer.", "The magnetic cell is twice as large as the crystal's primitive cell. That folds the bands, so the next band can be the same one, brought from another wavevector.", "The remaining notes are on the crystal's structure and ground state.", "Without a U, the gap in r²SCAN of a compound with moments on an open d shell can be several times too narrow."], "on_the_method": {"known_error": "We have no test on magnets or on bands as narrow as its electrons' and holes', whose masses depend strongly on the functional, and whose real carriers often hop as small polarons."}}, "run_times": {"this_property": ["r²SCAN single point with band energies, 7 runs (52 atoms, 54 k-points, spin-polarised): from 55 s (bands at 2 k-points) to 6.8 min (bands at 160 k-points) on 16 vCPUs (AMD EPYC), summing to 34 min.", "BoltzTraP2, band interpolation and Boltzmann transport (52 atoms, 32 bands, 96 irreducible k-points): 6 s on 4 vCPUs (AMD EPYC).", "Together these used 9.0 vCPU-hours."]}}